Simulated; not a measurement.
{"formula": "NiGe14Si17", "space_group": "Pm", "property": "electric field gradients and quadrupole couplings", "method": {"name": "r²SCAN", "program": "our DFT code", "known_error": "In our tests on 74 crystals, 83 quadrupole couplings of various elements lay typically 10% from the measured ones, and within 25% four times in five, though small ones can be far off."}, "notes": ["The gradients are for atoms at rest. Vzz is the tensor's principal value of largest size. A coupling is the size of eQVzz/h, for the isotope's tabulated quadrupole moment Q (Stone, IAEA, INDC(NDS)-0833, 2021). A site's number counts its element's sites in the structure's order.", "The gradient at Ni is less sure than the known error says. In our repeats of gradients over 0.3 × 10²¹ V/m² that passed our other checks, our DFT code's and VASP's sizes differed by over a quarter at 17 of 48 sites of Ni and 12 of 44 of Ir, against 4% of all others."], "caution": "Some of these results are doubtful; see the notes after them.", "values": {"sites": {"Ni": {"Vzz_1e21_V_per_m2": 5.78, "asymmetry": 0.49, "isotope": "61Ni", "quadrupole_coupling_size_MHz": 22.6, "highest_NQR_line_MHz": 11.8}, "Ge1": {"Vzz_1e21_V_per_m2": 2.53, "asymmetry": 0.28, "Vzz_axis": "towards a neighbouring Ge", "isotope": "73Ge", "quadrupole_coupling_size_MHz": 12.0, "highest_NQR_line_MHz": 1.98}, "Ge2": {"Vzz_1e21_V_per_m2": 1.82, "asymmetry": 0.89, "Vzz_axis": "towards a neighbouring Ge", "isotope": "73Ge", "quadrupole_coupling_size_MHz": 8.63, "highest_NQR_line_MHz": 1.34}, "Ge3": {"Vzz_1e21_V_per_m2": -1.37, "asymmetry": 0.77, "Vzz_axis": "at 27° to its shortest bond (to Si)", "isotope": "73Ge", "quadrupole_coupling_size_MHz": 6.47, "highest_NQR_line_MHz": 1.03}, "Ge4": {"Vzz_1e21_V_per_m2": 0.35, "asymmetry": 0.35, "Vzz_axis": "at 44° to its shortest bond (to Si)", "isotope": "73Ge", "quadrupole_coupling_size_MHz": 1.65, "highest_NQR_line_MHz": 0.273}, "Ge5": {"Vzz_1e21_V_per_m2": 2.88, "asymmetry": 0.37, "Vzz_axis": "at 86° to its shortest bond (to Si)", "isotope": "73Ge", "quadrupole_coupling_size_MHz": 13.6, "highest_NQR_line_MHz": 2.25}, "Ge6": {"Vzz_1e21_V_per_m2": 4.8, "asymmetry": 0.14, "Vzz_axis": "towards a neighbouring Ge", "isotope": "73Ge", "quadrupole_coupling_size_MHz": 22.8, "highest_NQR_line_MHz": 3.79}, "Ge7": {"Vzz_1e21_V_per_m2": 2.22, "asymmetry": 0.24, "Vzz_axis": "towards a neighbouring Ge", "isotope": "73Ge", "quadrupole_coupling_size_MHz": 10.5, "highest_NQR_line_MHz": 1.75}, "Ge8": {"Vzz_1e21_V_per_m2": 2.3, "asymmetry": 0.11, "Vzz_axis": "towards a neighbouring Ge", "isotope": "73Ge", "quadrupole_coupling_size_MHz": 10.9, "highest_NQR_line_MHz": 1.82}, "Ge9": {"Vzz_1e21_V_per_m2": 2.16, "asymmetry": 0.04, "Vzz_axis": "towards a neighbouring Ge", "isotope": "73Ge", "quadrupole_coupling_size_MHz": 10.2, "highest_NQR_line_MHz": 1.71}, "Ge10": {"Vzz_1e21_V_per_m2": -2.0, "asymmetry": 0.52, "Vzz_axis": "towards a neighbouring Si", "isotope": "73Ge", "quadrupole_coupling_size_MHz": 9.49, "highest_NQR_line_MHz": 1.55}, "Ge11": {"Vzz_1e21_V_per_m2": -1.9, "asymmetry": 0.65, "Vzz_axis": "towards a neighbouring Si", "isotope": "73Ge", "quadrupole_coupling_size_MHz": 9.01, "highest_NQR_line_MHz": 1.45}, "Ge12": {"Vzz_1e21_V_per_m2": -1.91, "asymmetry": 0.46, "Vzz_axis": "towards a neighbouring Si", "isotope": "73Ge", "quadrupole_coupling_size_MHz": 9.05, "highest_NQR_line_MHz": 1.48}, "Ge13": {"Vzz_1e21_V_per_m2": 3.12, "asymmetry": 0.38, "Vzz_axis": "towards a neighbouring Ge", "isotope": "73Ge", "quadrupole_coupling_size_MHz": 14.8, "highest_NQR_line_MHz": 2.44}, "Ge14": {"Vzz_1e21_V_per_m2": -2.42, "asymmetry": 0.89, "Vzz_axis": "along b", "isotope": "73Ge", "quadrupole_coupling_size_MHz": 11.5, "highest_NQR_line_MHz": 1.78}, "Si1": {"Vzz_1e21_V_per_m2": 1.22, "asymmetry": 0.01}, "Si2": {"Vzz_1e21_V_per_m2": 0.88, "asymmetry": 0.31}, "Si3": {"Vzz_1e21_V_per_m2": -0.08, "asymmetry": 0.71}, "Si4": {"Vzz_1e21_V_per_m2": 1.77, "asymmetry": 0.54}, "Si5": {"Vzz_1e21_V_per_m2": -0.57, "asymmetry": 0.82}, "Si6": {"Vzz_1e21_V_per_m2": 2.0, "asymmetry": 0.54}, "Si7": {"Vzz_1e21_V_per_m2": -0.79, "asymmetry": 0.4}, "Si8": {"Vzz_1e21_V_per_m2": -0.61, "asymmetry": 0.98}, "Si9": {"Vzz_1e21_V_per_m2": -0.81, "asymmetry": 0.19}, "Si10": {"Vzz_1e21_V_per_m2": 0.81, "asymmetry": 0.11}, "Si11": {"Vzz_1e21_V_per_m2": 0.67, "asymmetry": 0.57}, "Si12": {"Vzz_1e21_V_per_m2": -0.94, "asymmetry": 0.33}, "Si13": {"Vzz_1e21_V_per_m2": -0.83, "asymmetry": 0.04}, "Si14": {"Vzz_1e21_V_per_m2": 0.85, "asymmetry": 0.49}, "Si15": {"Vzz_1e21_V_per_m2": 0.75, "asymmetry": 0.71}, "Si16": {"Vzz_1e21_V_per_m2": 0.83, "asymmetry": 0.47}, "Si17": {"Vzz_1e21_V_per_m2": 1.04, "asymmetry": 0.96}}}, "structure": {"cell": {"a": 5.535, "b": 3.911, "c": 30.951, "beta": 90.44}, "sites": [["Ni", "1a", 0.0075, 0, 0.0032], ["Ge", "1a", -0.0068, 0, 0.3749], ["Ge", "1a", 0.7407, 0, 0.3093], ["Ge", "1a", 0.7518, 0, 0.5641], ["Ge", "1a", 1.0034, 0, 0.881], ["Ge", "1a", 0.9814, 0, 0.1193], ["Ge", "1b", 0.2135, 0.5, 0.9959], ["Ge", "1b", 0.2279, 0.5, 0.2454], ["Ge", "1b", 0.2381, 0.5, 0.4986], ["Ge", "1b", 0.2489, 0.5, 0.7504], ["Ge", "1b", 0.2659, 0.5, 0.8788], ["Ge", "1b", 0.4804, 0.5, 0.3106], ["Ge", "1b", 0.4897, 0.5, 0.564], ["Ge", "1b", 0.4808, 0.5, 0.0598], ["Ge", "1b", 0.5124, 0.5, 0.814], ["Si", "1a", 0.7255, 0, 0.1828], ["Si", "1a", 0.7363, 0, 0.4374], ["Si", "1a", 0.7478, 0, 0.6894], ["Si", "1a", 0.7604, 0, 0.947], ["Si", "1a", 0.7621, 0, 0.8153], ["Si", "1a", 0.7284, 0, 0.0544], ["Si", "1a", 0.9778, 0, 0.2446], ["Si", "1a", 0.9978, 0, 0.752], ["Si", "1a", 0.9875, 0, 0.4992], ["Si", "1a", 1.002, 0, 0.6281], ["Si", "1b", 0.2447, 0.5, 0.6276], ["Si", "1b", 0.2314, 0.5, 0.1222], ["Si", "1b", 0.2433, 0.5, 0.3749], ["Si", "1b", 0.484, 0.5, 0.1832], ["Si", "1b", 0.5043, 0.5, 0.6881], ["Si", "1b", 0.4949, 0.5, 0.4364], ["Si", "1b", 0.5189, 0.5, 0.9413]], "relaxed_in": "r²SCAN", "starting_structure": "a calculated one from the Open Quantum Materials Database"}, "ground_state": {"method": "r²SCAN", "program": "our DFT code", "energy_above_hull_meV_per_atom": 79, "magnetic_order": "none"}, "notes_on_the_results": {"notes": ["At Ge4, a coarser mesh of k-points changes the gradient by 11%.", "By Löwdin's projections, Ge13's p orbital along the axis of Vzz holds 0.91 electrons, and the two across it 0.93 each on average; Ge5's p orbital along the axis of Vzz holds 0.92 electrons, and the two across it 0.93 each on average; Ge6's p orbital along the axis of Vzz holds 0.91 electrons, and the two across it 0.99 each on average. These counts move charge from anions to cations, so they compare only between sites with like neighbours, and to about 0.03 electron. In our tests an imbalance of under 0.2 electron followed the gradient poorly.", "At Ni, Si1, Si2, Si3, Si4, Si5, Si6, Si7, Si8, Si9, Si10, Si11, Si12, Si13, Si14, Si15, Si16 and Si17, a coarser mesh of k-points may change the gradient by up to a quarter, or by 0.04 × 10²¹ V/m² where it is small.", "Where the asymmetry is near 1, Vzz's sign and axis say little."]}, "run_times": {"this_property": ["Our DFT code, r²SCAN single point with electric field gradients, 2 runs (32 atoms): 58 s (80 k-points) and 1.8 min (160 k-points) on 16 vCPUs (Intel Xeon).", "Our DFT code, r²SCAN single point (32 atoms, 140 k-points): 2.2 min on 16 vCPUs (Intel Xeon).", "Together these used 79 vCPU-minutes."]}}